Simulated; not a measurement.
{"formula": "Tl2HfI5Br", "space_group": "I4mm", "property": "refractive index and optical absorption", "method": {"name": "r²SCAN+rVV10 by independent particles, moved to HSE06's gap, without excitons, local fields, phonons or spin–orbit coupling", "program": "dft", "known_error": "In our tests on 54 crystals with direct gaps over 1.2 eV, it missed the refractive index measured below the gap by 3% on average, while Abbe numbers were about a quarter too high, and absorption near the edge was often only half the measured."}, "notes": ["Local fields would lower the index and the absorption most for light polarised perpendicular to its layers. In our tests on four layered semiconductors, that index less the one within the layers was 0.2 to 0.6 too high, so a large birefringence may be half the real one, and a small one many times too small or of the wrong sign. If p, d or f levels of Tl and I form a band edge, spin–orbit coupling mixes them, which can brighten a weak or forbidden transition, though not one that parity forbids, and can shrink the spread between polarisations.", "The onsets share the error of HSE06's gap. In our tests on ten halides of Tl or Pb, HSE06 without spin–orbit coupling missed the measured gap by 0.3 eV on average, either way.", "In our tests on five halides of Tl or Pb, HSE06's gap with the coupling was 0.4 to 1.0 eV narrower than the measured one.", "The remaining notes are on the crystal's structure and ground state.", "The gap of a halide in r²SCAN+rVV10 is typically 25 to 35% too narrow, by our tests.", "With spin–orbit coupling a gap in r²SCAN+rVV10 is usually too narrow, so it needn't be nearer the real one than the gap without."], "caution": "Some of these results are doubtful; see the notes after them.", "values": {"refractive_index_at_long_wavelengths": 2.29, "electronic_permittivity": 5.24, "refractive_index_at_589_nm": 2.46, "refractive_index_at_589_nm_by_polarisation": {"across c": 2.46, "along c": 2.45}, "birefringence_at_long_wavelengths": 0.011, "birefringence_at_589_nm": 0.009, "abbe_number": null, "onset_of_direct_absorption_at_1_per_μm_eV": 2.91, "onset_above_band_gap_eV": 0.26, "onset_of_direct_absorption_at_10_per_μm_eV": 3.35, "direct_absorption_at_589_nm_per_μm": 0, "efficiency_of_an_ideal_solar_cell_0.5_μm_thick_by_direct_absorption_percent": 5.2}, "structure": {"cell": {"a": 8.025, "c": 10.86}, "sites": [["Tl", "4b", 0, 0.5, 0], ["Hf", "2a", 0, 0, 0.2154], ["I", "2a", 0, 0, 0.9564], ["I", "8c", 0.2502, 0.2502, 0.2078], ["Br", "2a", 0, 0, 0.4513]], "relaxed_in": "r²SCAN+rVV10", "starting_structure": "a calculated one from the Alexandria database"}, "ground_state": {"method": "r²SCAN+rVV10", "program": "dft", "energy_above_hull_meV_per_atom": 44, "magnetic_order": "none"}, "notes_on_the_results": {"notes": ["Every transition is moved up by 0.59 eV, which makes the least direct gap 2.68 eV, as in HSE06. The band gap in HSE06 is 2.65 eV, and without phonons nothing is absorbed between the two.", "The transition across r²SCAN+rVV10's least direct gap, at Γ, is weak: its Kane energy 2|p|²/m is 0.01 eV, as a mean over polarisations (0.02 across c and 0.00 along c). That is summed over the 2 transitions within about 0.03 eV of the lowest. The first transition at that point whose mean Kane energy is 1 eV or more lies 0.67 eV higher.", "Some polarisation reaches 1 per μm at 2.88 eV, and at 3.04 eV all of them do, a spread of 0.15 eV. By axis, it is first reached at 3.04 eV across c and 2.88 eV along c.", "Up to 10 eV, the mean ε₂, smoothed by 0.1 eV, has peaks of 6.4 at 3.6 eV, 7.1 at 6.0 eV and 4.4 at 8.3 eV.", "The mean index rises by 0.1637 from 656 to 486 nm, for an Abbe number of 8.9, which doesn't count, since the crystal absorbs at or near those wavelengths.", "Sunlight (AM1.5G) offers 4.5 mA/cm² above the band gap of 2.65 eV, of which a film 500 nm thick on a mirror, with no reflection at its front, absorbs 2.4. With only the radiative loss of a perfect absorber with that gap, a film's efficiency would be 5.2%.", "Spin–orbit coupling, which is left out, narrows the least direct gap by 0.25 eV, and may move the onsets by as much.", "The remaining notes are on the crystal's structure and ground state.", "The crystal's relaxation moved far from the starting structure."]}, "run_times": {"this_property": ["HSE06 single point with band energies (9 atoms, 3×3×3 k-mesh, bands at 5 k-points): 15 s on 16 vCPUs (AMD EPYC).", "r²SCAN+rVV10 single point with independent-particle optics (9 atoms, 75 k-points, 136 bands, k·p interpolation between the k-points): 1.7 min on 4 vCPUs (Intel Xeon).", "r²SCAN+rVV10 single point with independent-particle optics (9 atoms, 75 k-points, 1 k-point for the optics, 25 empty bands): 68 s on 4 vCPUs (Intel Xeon).", "Together these used 15 vCPU-minutes."]}}